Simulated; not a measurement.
{"material": "amorphous Si₅₆C₄₄ at 2.342 g/cm³", "family": "covalent amorphous films", "design": {"base": "C", "second": "Si", "second_percent": 56, "third": null, "third_percent": 0, "fourth": null, "fourth_percent": 0, "packing": 92}, "nominal_atomic_percent": {"C": 44.0, "Si": 56.0}, "method": "One cell of this glass, which learned potentials quenched from the melt and DFT then relaxed. One cell's values scatter about the glass's. Springs hindered gas molecules from forming while it was hot, and where there is Si they also hinder any O from bonding to C or H. The density is an input. So fast a quench leaves far more dangling bonds than a real film has, and the composition may really crystallise or unmix. VASP then calculated the cells in r²SCAN+rVV10 at one k-point, without spin. A cell counts as relaxed if no force is over 0.15 eV/Å. A learned potential proposes how the ions follow a strain or a field, and directions in which it slides are pinned. That can leave one cell's modulus a fifth too high. The moduli are Voigt's averages, an upper bound. Neighbours are counted within 0.4 Å of the sum of their covalent radii but not across four-membered rings, and their means are over the atoms other than hydrogen. The mean bond length averages each kind of bond's median, and leaves out bonds to hydrogen. The formation energy is from the elements' crystals and molecules, whose runs had their own cutoff and k-meshes, with no correction. The electrons' responses are plain r²SCAN's. The spectrum is of independent electrons on a finer mesh, with the empty bands raised by HSE06's shift. The index is at 633 nm, from ε∞ in a finite field, with that spectrum's dispersion. A defect's absorption can pull a cell's index below √ε∞.", "check_against_measurements": {"summary": "Against measurements on deposited films, at their measured densities, this method's mean error, and its root-mean-square error in a change, were: Young's modulus 15% high and 31% (9 cases, and 4 with no value); index 31% high and 76% (10 cases, and 7 with no value); dielectric constant κ 4% low and 23% (13 cases, and 1 with no value). Over amorphous materials of all sorts, they were 1% high and 2% for 50 bond lengths, and 1% high and 13% for 53 coordination numbers. The index did no better than predicting no change. No formation energy or thermal conductivity was compared.", "properties": {"Young's modulus": {"bar": "missed, with an error in a change of 31%, against a bar of 22% and 143% for predicting no change", "least_change_taken_as_resolved": "37%"}, "dielectric constant κ": {"bar": "missed, with an error in a change of 23%, against a bar of 15% and 40% for predicting no change", "least_change_taken_as_resolved": "27%"}, "mean bond length": {"bar": "missed, with an error in a change of 2.7% among films, against a bar of 2% and 22% for predicting no change", "least_change_taken_as_resolved": "4%"}, "mean coordination number": {"bar": "missed, with an error in a change of 13% (15% among films), against a bar of 10% and 69% for predicting no change", "least_change_taken_as_resolved": "17%"}}, "failed": {"refractive index": "an error in a change of 76%, against a bar of 3.5% and 18% for predicting no change"}}, "atoms_in_the_cell": {"C": 44, "Si": 56}, "density_g_per_cm3": 2.342, "youngs_modulus_gpa": 148.715, "mean_coordination": 3.84, "mean_bond_length_angstrom": 1.979, "formation_energy_ev_per_atom": 0.314, "pressure_gpa": -8.296, "bulk_modulus_gpa": 66.693, "shear_modulus_gpa": 65.899, "failures": [], "structure_from_the_learned_potential": {"cubic_cell_side_angstrom": 11.421, "positions_angstrom": {"C": [[4.764, 8.718, 3.207], [5.162, 10.34, 0.683], [7.06, 6.697, 3.239], [3.341, 6.789, 7.307], [6.635, 1.888, 1.647], [8.047, 3.522, 6.978], [7.565, 9.267, 10.123], [0.557, 2.191, 10.831], [3.338, 7.338, 1.414], [8.18, 0.696, 10.617], [3.905, 5.749, 10.193], [6.068, 7.341, 0.499], [8.089, 10.974, 2.082], [4.891, 4.662, 1.633], [9.811, 7.149, 9.588], [0.842, 5.108, 9.452], [6.964, 6.061, 9.375], [3.126, 2.824, 9.02], [0.534, 7.512, 0.069], [4.918, 5.319, 4.716], [1.65, 8.186, 8.899], [6.021, 3.278, 10.458], [1.245, 2.44, 2.479], [5.482, 11.368, 4.098], [7.517, 6.005, 6.271], [5.37, 0.394, 9.29], [3.709, 1.854, 0.327], [11.013, 11.194, 2.69], [7.024, 8.936, 5.395], [10.727, 9.991, 10.473], [9.497, 2.288, 1.498], [2.82, 11.243, 2.452], [9.244, 3.865, 9.845], [7.887, 3.834, 3.988], [4.686, 8.656, 9.541], [5.083, 4.366, 7.689], [2.598, 11.115, 10.394], [10.697, 4.812, 0.828], [4.081, 2.533, 3.617], [2.054, 4.619, 0.806], [4.469, 9.874, 6.799], [4.166, 1.437, 6.454], [7.755, 4.83, 0.994], [9.277, 7.288, 11.105]], "Si": [[10.926, 5.164, 2.708], [8.25, 0.999, 0.979], [1.996, 8.434, 0.708], [3.913, 10.327, 3.698], [2.479, 0.83, 5.718], [2.882, 9.965, 5.828], [2.439, 6.366, 9.009], [8.62, 7.668, 2.577], [7.185, 2.844, 5.404], [4.861, 8.531, 1.349], [6.767, 5.019, 7.669], [9.593, 10.062, 2.411], [0.681, 5.615, 11.402], [10.886, 1.649, 2.69], [3.379, 7.329, 3.378], [3.666, 1.202, 9.927], [1.147, 10.598, 1.852], [5.274, 2.888, 0.794], [3.722, 3.092, 7.196], [5.121, 1.678, 4.817], [6.064, 10.421, 5.641], [1.431, 3.316, 9.595], [5.777, 10.094, 10.244], [4.572, 4.112, 9.451], [2.607, 1.507, 3.395], [9.264, 5.934, 0.944], [4.093, 4.314, 3.369], [8.363, 2.774, 8.57], [11.414, 8.264, 9.778], [4.812, 8.242, 7.67], [9.221, 4.971, 6.533], [6.393, 0.08, 2.368], [9.777, 3.908, 4.325], [6.796, 1.586, 9.761], [6.293, 8.176, 3.984], [8.914, 10.536, 10.292], [3.575, 5.608, 0.641], [1.973, 8.05, 7.007], [5.377, 6.951, 10.197], [0.792, 0.023, 11.007], [10.299, 3.168, 0.009], [5.073, 0.107, 7.444], [10.275, 5.341, 8.945], [10.467, 8.604, 0.562], [6.359, 5.871, 1.64], [3.628, 0.002, 0.752], [7.119, 7.774, 6.794], [7.488, 4.563, 10.547], [4.041, 5.287, 6.382], [7.735, 8.184, 0.301], [7.908, 3.258, 2.151], [6.817, 5.442, 4.592], [2.861, 9.226, 10.047], [8.055, 7.677, 9.004], [1.972, 2.696, 0.725], [1.723, 4.373, 2.69]]}}, "structure_relaxed_by_dft": {"cubic_cell_side_angstrom": 11.421, "positions_angstrom": {"C": [[4.78, 8.688, 3.215], [5.177, 10.365, 0.711], [7.099, 6.692, 3.245], [3.327, 6.79, 7.31], [6.634, 1.852, 1.615], [8.125, 3.465, 6.961], [7.577, 9.292, 10.116], [0.536, 2.193, 10.827], [3.344, 7.345, 1.416], [8.225, 0.752, 10.528], [3.904, 5.758, 10.198], [6.095, 7.363, 0.514], [8.069, 10.893, 1.968], [4.888, 4.675, 1.643], [9.808, 7.16, 9.579], [0.832, 5.107, 9.446], [6.962, 6.071, 9.383], [3.122, 2.834, 9.014], [0.553, 7.499, 0.058], [4.893, 5.371, 4.698], [1.671, 8.198, 8.914], [5.999, 3.295, 10.471], [1.231, 2.437, 2.48], [5.477, 11.331, 4.071], [7.525, 5.97, 6.28], [5.347, 0.414, 9.302], [3.692, 1.86, 0.323], [10.986, 11.179, 2.696], [7.042, 8.915, 5.412], [10.74, 10.013, 10.469], [9.482, 2.277, 1.512], [2.81, 11.218, 2.46], [9.23, 3.888, 9.872], [7.826, 3.824, 3.998], [4.701, 8.674, 9.561], [5.1, 4.347, 7.677], [2.602, 11.117, 10.389], [10.675, 4.821, 0.839], [4.104, 2.512, 3.564], [2.044, 4.615, 0.813], [4.486, 9.894, 6.773], [4.153, 1.447, 6.443], [7.747, 4.832, 1.003], [9.307, 7.307, 11.087]], "Si": [[10.884, 5.149, 2.726], [8.25, 0.991, 0.922], [2.003, 8.431, 0.705], [3.91, 10.282, 3.691], [2.33, 0.957, 5.808], [2.878, 10.081, 5.805], [2.441, 6.366, 9.009], [8.702, 7.612, 2.648], [7.298, 2.687, 5.4], [4.87, 8.526, 1.361], [6.771, 5.004, 7.688], [9.586, 10.021, 2.384], [0.677, 5.601, 11.402], [10.882, 1.621, 2.673], [3.36, 7.343, 3.401], [3.653, 1.215, 9.925], [1.124, 10.618, 1.829], [5.254, 2.892, 0.809], [3.724, 3.091, 7.179], [5.115, 1.633, 4.783], [6.074, 10.421, 5.641], [1.415, 3.306, 9.57], [5.791, 10.119, 10.26], [4.565, 4.114, 9.446], [2.595, 1.495, 3.414], [9.239, 5.95, 0.938], [4.09, 4.307, 3.374], [8.344, 2.782, 8.6], [11.419, 8.279, 9.782], [4.814, 8.263, 7.683], [9.23, 4.965, 6.517], [6.354, 0.019, 2.291], [9.752, 3.892, 4.352], [6.755, 1.616, 9.741], [6.289, 8.141, 4.013], [8.937, 10.566, 10.238], [3.57, 5.608, 0.648], [2.121, 8.195, 7.067], [5.38, 6.963, 10.217], [0.784, 0.003, 11.005], [10.28, 3.164, 0.02], [5.065, 0.135, 7.447], [10.273, 5.341, 8.944], [10.489, 8.57, 0.59], [6.361, 5.877, 1.658], [3.619, 0.007, 0.764], [7.123, 7.745, 6.794], [7.468, 4.572, 10.572], [4.054, 5.288, 6.379], [7.764, 8.211, 0.301], [7.885, 3.239, 2.158], [6.807, 5.421, 4.585], [2.89, 9.243, 10.059], [8.048, 7.677, 9.003], [1.953, 2.685, 0.72], [1.709, 4.372, 2.704]]}}, "run_times": ["melt and quenches on learned NEPs in LAMMPS, and an anneal on PET-MAD-S 1.6, 6 runs (100 atoms): 4,724 to 5,529 s each on 4 vCPUs (AMD EPYC).", "r²SCAN+rVV10 relaxation in VASP, 5 runs (100 atoms): 303 to 980 s each on 16 vCPUs (AMD EPYC, Intel Xeon).", "r²SCAN response to a field in VASP, 2 runs (100 atoms): 2,046 to 2,385 s each on 16 vCPUs (AMD EPYC).", "r²SCAN response to a field in VASP (again, by damped steps, as the Born charges had missed their sum rule), 2 runs (100 atoms): 5,191 to 6,049 s each on 16 vCPUs (AMD EPYC).", "r²SCAN+rVV10 force constants in VASP, 2 runs (100 atoms): 464 to 924 s each on 16 vCPUs (AMD EPYC, Intel Xeon).", "r²SCAN+rVV10 elastic constants in VASP, 5 runs (100 atoms): 682 to 1,230 s each on 16 vCPUs (AMD EPYC, Intel Xeon).", "HSE06 levels in VASP, 3 runs (100 atoms): 83 to 134 s each on 16 vCPUs (AMD EPYC, Intel Xeon).", "r²SCAN optical spectrum in VASP, 3 runs (100 atoms): 452 to 643 s each on 16 vCPUs (AMD EPYC).", "r²SCAN response to a field in VASP, with no result: 63 s on 16 vCPUs (AMD EPYC)."]}